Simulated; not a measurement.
{"material": "amorphous Hf₈₃Ti₉Zr₈ oxide", "nominal_atomic_percent": {"Hf": 27.67, "O": 66.67, "Ti": 3.0, "Zr": 2.67}, "how_its_cells_were_made": "The learned potential PET-MAD-S 1.6 cooled 6 melts of about 100 atoms (starting temperature 4100 to 4400 K) at 90 to 290 K/ps, with its pressure corrected to DFT's, to 45% of their starting temperature, and then to 300 K in a few ps. VASP, in r²SCAN+rVV10 without spin, then relaxed each glass's atoms and volume at 0 K. Springs kept the hot anions from pairing. So fast a quench leaves more disorder than a real glass has, and the composition may really crystallise or unmix.", "cell": "Number 6 of 6. One cell's values scatter about the glass's.", "atoms_in_the_cell": {"Hf": 27, "O": 66, "Ti": 3, "Zr": 3}, "structure": {"method": "A learned potential's quench, last relaxed in r²SCAN+rVV10 by our DFT code.", "cubic_cell_side_angstrom": 10.725, "positions_angstrom": {"Hf": [[0.61, 9.41, 0.45], [1.95, 7.35, 8.34], [5.03, 0.18, 7.36], [1.04, 4.26, 8.92], [2.15, 10.02, 5.75], [6.22, 7.35, 2.41], [3.7, 2.19, 4.49], [9.1, 8.18, 9.2], [9.79, 2.93, 1.23], [2.81, 6.37, 0.69], [5.94, 9.68, 10.27], [5.97, 4.61, 4.18], [8.45, 0.79, 8.96], [8.9, 10.19, 5.98], [2.76, 0.91, 9.2], [8.24, 4.53, 8.78], [0.49, 0.6, 3.22], [8.31, 6.43, 6.03], [5.21, 7.79, 5.56], [4.62, 3.5, 9.39], [3.36, 9.23, 2.39], [5.03, 1.42, 1.56], [3.27, 5.17, 6.04], [9.7, 6.25, 1.48], [2.31, 3.31, 1.21], [8.97, 2.9, 6.29], [8.24, 10.63, 1.42]], "O": [[3.84, 7.18, 7.02], [7.8, 3.77, 4.52], [4.45, 4.83, 7.89], [5.23, 8.74, 3.66], [10.68, 10.19, 4.92], [9.23, 8.17, 5.61], [6.9, 0.37, 3.01], [10.01, 5.73, 5.23], [0.83, 2.46, 2.4], [3.54, 1.89, 0.15], [2.2, 8.8, 4.06], [7.77, 4.59, 6.79], [2.78, 0.47, 7.24], [10.08, 9.97, 1.94], [0.46, 8.5, 9.16], [4.72, 3.74, 5.46], [1.75, 5.55, 7.48], [5.84, 2.61, 3.36], [6.66, 10.64, 8.47], [1.97, 5.12, 2.07], [6.96, 8.94, 1.47], [6.8, 9.62, 5.65], [9.25, 1.44, 2.72], [6.47, 7.1, 6.95], [1.81, 10.54, 1.93], [9.84, 7.83, 0.32], [2.01, 8.18, 1.1], [3.59, 7.21, 9.59], [4.76, 1.83, 8.38], [7.75, 6.3, 1.55], [4.5, 10.18, 0.97], [1.16, 0.2, 10.0], [4.22, 10.02, 9.08], [4.2, 9.55, 5.89], [5.72, 5.19, 2.26], [8.97, 9.6, 7.85], [4.24, 0.35, 3.31], [1.33, 8.4, 6.63], [4.51, 6.11, 4.69], [5.19, 1.15, 5.55], [1.76, 6.1, 4.86], [1.23, 6.05, 9.98], [9.49, 1.14, 7.23], [2.04, 0.95, 4.56], [5.69, 3.17, 0.46], [8.09, 1.29, 5.2], [10.05, 4.55, 2.51], [6.36, 5.04, 9.66], [2.45, 2.91, 8.71], [8.87, 6.48, 8.15], [6.6, 0.75, 0.37], [9.21, 1.38, 0.06], [6.96, 6.62, 4.36], [7.7, 2.62, 8.56], [0.64, 3.39, 10.72], [8.36, 9.81, 10.25], [8.89, 4.58, 0.02], [7.81, 3.24, 1.86], [6.56, 7.88, 9.58], [2.31, 3.63, 5.04], [10.06, 3.82, 8.02], [4.35, 7.41, 1.64], [10.43, 2.96, 5.04], [3.59, 2.74, 2.59], [3.4, 4.57, 10.65], [10.48, 7.25, 2.95]], "Ti": [[6.88, 4.5, 0.92], [7.68, 2.2, 3.59], [5.76, 10.53, 4.36]], "Zr": [[5.28, 6.63, 8.57], [0.41, 7.63, 4.78], [0.63, 4.49, 4.12]]}}, "density": {"method": "The volume that VASP's r²SCAN+rVV10 gave after the learned potential's quench.", "known_error": "It was 4% from the measured density (root mean square) in 45 oxide glasses and dense films.", "g_per_cm3": 8.47}, "thermal_conductivity": {"method": "Calculated by the harmonic theory of Allen and Feldman, in r²SCAN+rVV10 without spin, by our plane-wave PAW DFT code. That relaxed the cell's atoms again at its volume, to 0.003 eV/Å, and found its force constants by perturbation theory, at 500 eV and Γ. They were interpolated to 4×4×4 wavevectors, with the long-ranged forces of the Born charges. A mode's diffusivity sums its couplings to the others by the heat flux, and we gave that sum's delta function a Gaussian's standard deviation of 1.1 meV, which is four spacings of the lower half of the modes. The modes have Bose–Einstein statistics, and the structure is frozen at every temperature. Anharmonicity, the long free paths of sound waves, any electrons' heat and a film's interfaces are left out.", "known_error": "It usually reads low, and it failed its check on films. For about 55 bulk oxide glasses at room temperature, it gave a median 0.8 of the measured value, and 0.65 to 1.1 for eight in ten. About a quarter of those were measured as diffusivities, which we multiplied by our own heat capacities. For 19 oxide and nitride films the median was 0.8 too, but that range was 0.5 to 1.6, and it predicted the changes between one laboratory's films no better than assuming none. In–Zn and In–Ga–Zn oxides read 0.45 to 0.75, and no oxide of Hf or Zr could be checked. Other temperatures are nearly unchecked, and the cold values can be much lower still, as Si₃N₄'s was at 100 K.", "cautions": ["Some of these results are doubtful; see the notes after them."], "at_300_k_w_per_m_k": 0.844, "along_x_y_and_z_at_300_k_w_per_m_k": [0.797, 0.912, 0.821], "by_temperature_w_per_m_k": {"100 K": 0.411, "150 K": 0.569, "200 K": 0.69, "250 K": 0.779, "300 K": 0.844, "400 K": 0.926, "500 K": 0.972, "600 K": 1.0}, "notes_on_the_results": {"cautions": ["In this cell, some interpolated modes away from Γ are imaginary, and are left out."]}}, "dielectric_response": {"method": "Perturbation theory in r²SCAN+rVV10 by our DFT code, on a shifted 2×2×2 mesh, with the ions' part from the harmonic modes at Γ. One soft mode can dominate that part in a cell.", "known_error": "These weren't themselves checked against measurements. In 356 oxide cells both constants were a median 2% above those of a method in VASP, whose static constant erred by about 25% against measured oxides. That one was 1.6 to 1.8 times too high for five of nine films with much La or Zr, and only 0.4 to 0.6 of the four highest measured constants, those of Nb₂O₅, SrTa₂O₆, LaLuO₃ and a bismuth borate.", "electronic_dielectric_constant": 4.43, "static_dielectric_constant": 21.4, "mean_born_charges_e": {"Hf": 5.05, "O": -2.52, "Ti": 4.76, "Zr": 5.18}}, "notes_on_the_results": {"remarks": ["3 of the 6 melts showed Bragg peaks at first, and ended amorphous only when cooled again, faster."]}, "run_times": ["r²SCAN+rVV10 relaxation, perturbation theory with a field and Allen–Feldman sums in our DFT code (99 atoms): 952 s on 16 vCPUs (AMD EPYC)."]}